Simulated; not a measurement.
{"formula": "K2NaAlH6", "space_group": "Fm-3m", "property": "relaxed structure and formation energy", "method": {"name": "r²SCAN", "program": "dft", "known_error": "On compounds other than oxides and halides in our tests, it missed measured formation enthalpies by 0.06 eV per atom and volumes by 1.6% on average. Its competing phases and elements may have used any of our builds. Put on one zero, their energies agreed within 0.13 meV per atom in nine of ten, but about one magnetic run in fifty ended in another state."}, "notes": ["A learned potential took the relaxation's first steps, and DFT finished it. No distortion of lower symmetry was looked for, except any that an order of spins or orbitals brings, so the crystal may be unstable against one.", "The hull is built from a list of measured and predicted phases of these elements, in the same method. Most of those were relaxed by a learned potential and then loosely by DFT, which in a few left the potential's cell as it was.", "The formation energy leaves out zero-point energy, which matters with so much hydrogen.", "The formation energy is relative to bcc K, bcc Na, fcc Al and H₂ molecules.", "Our list of phases has no other structure of this formula, so none was compared.", "The relaxed crystal is itself among the listed phases, one from the Materials Project.", "The gap in r²SCAN is typically 20 to 30% too narrow, by our tests."], "structure": {"cell": {"a": 8.043}, "sites": [["K", "8c", 0.25, 0.25, 0.25], ["Na", "4a", 0, 0, 0], ["Al", "4b", 0.5, 0.5, 0.5], ["H", "24e", 0.2807, 0, 0]], "relaxed_in": "r²SCAN", "before_relaxation": {"source": "a calculated one from the Materials Project", "space_group": "Fm-3m", "cell": {"a": 8.028}, "sites": [["K", "8c", 0.25, 0.25, 0.25], ["Na", "4a", 0, 0, 0], ["Al", "4b", 0.5, 0.5, 0.5], ["H", "24e", 0.2805, 0, 0]]}}, "values": {"formation_energy_eV_per_atom": -0.342, "energy_above_hull_meV_per_atom": 0, "cohesive_energy_eV_per_atom": 2.38, "band_gap_eV": 3.05, "gap_is_direct": false, "least_direct_gap_eV": 3.46, "density_g_per_cm3": 1.71, "volume_Å3_per_atom": 13.01, "magnetic_order": "none", "dimensions_of_bonding": 3, "is_polar": false, "nearest_neighbours_Å": {"Al–H": 1.76, "Na–H": 2.26, "K–H": 2.85}, "neighbours": {"K": "12 H at 2.85 Å [KH₁₂ cuboctahedron]", "Na": "6 H at 2.26 Å [NaH₆ octahedron]", "Al": "6 H at 1.76 Å [AlH₆ octahedron]", "H": "1 Al at 1.76 Å, 1 Na at 2.26 Å and 4 K at 2.85 Å"}, "shortest_distances_of_other_pairs_Å": {"K–Na": 3.48, "K–Al": 3.48}, "lowest_mixture_of_other_formulas": [{"formula": "K2AlH5", "space_group": "P4/mmm", "share_of_atoms": 0.8, "formation_energy_eV_per_atom": -0.317, "structure_is_by_analogy": true}, {"formula": "NaH", "space_group": "Fm-3m", "share_of_atoms": 0.2, "formation_energy_eV_per_atom": -0.288, "structure_is_from": "the Materials Project"}], "energy_above_that_mixture_meV_per_atom": -31}, "notes_on_the_results": {"notes": ["Through its 6 H, Na shares corners with 6 Al. Through its 6 H, Al shares corners with 6 Na. That count leaves out K.", "No moments survive from a start with parallel spins.", "The band gap is indirect, from X to Γ. The least direct gap lies at Γ."]}, "run_times": {"relaxation_and_ground_state": ["The learned potential PET-MAD, first guess at the structure, which DFT may not use (10 atoms): 10 s on 4 vCPUs (Intel Xeon).", "r²SCAN single point, 2 runs (10 atoms): 6 s (7×7×7 k-mesh) and 15 s (4×4×4 k-mesh, spin-polarised) on 4 vCPUs (AMD EPYC).", "r²SCAN relaxation (10 atoms, 4×4×4 k-mesh, 5 steps): 5 s on 4 vCPUs (Intel Xeon 6975P-C).", "r²SCAN single point with band energies, 2 runs (10 atoms, 4×4×4 k-mesh): 2 s (bands at 6 k-points) and 9 s (bands at 33 k-points) on 4 vCPUs.", "Together these used 3.1 vCPU-minutes."]}}